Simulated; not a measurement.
{"formula": "Mg6GeO8", "space_group": "Fm-3m", "property": "point defect", "of": {"defect": "Li on Mg's site"}, "method": {"name": "DD-RSH-CAM supercell at one k-point, with the atoms held where r²SCAN left them after a search in PBEsol (or, for a state with two separate holes, where PBEsol+U then moved them), and corrected for its size", "program": "VASP 6.6.1, with our DFT code for the band gap and the permittivities, and pydefect 0.10.1 for the correction", "known_error": "Four deep acceptors' levels were 0.4 to 1.2 eV deeper than measured. No level for a second hole on a separate O was checked against measurement."}, "notes": ["Charges from +1 to −1 were calculated, in a supercell of 90 atoms whose images lie 10.3 Å apart. There, at one mean-value k-point, away from Γ, VASP relaxed seven defect structures with PBEsol, and then, with r²SCAN, the best at each charge that the defect held. A relaxation stops, often at its first step in the second functional, once it is predicted to gain under 4 meV more in the first or 8 meV in the second, and that gain is counted. One that runs out of steps may have up to 50 meV left. The size correction (after Kumagai and Oba) uses a static permittivity of 8.7.", "VASP then ran DD-RSH-CAM on four of the defect's structures and on the perfect cell, with the atoms held. Those are the states that were stable in r²SCAN or might become so, and the hybrid hasn't tested any other charge. The valence-band top is the perfect cell's highest level, moved by r²SCAN's step from its k-point to the true top, and the gap of 8.3 eV is DD-RSH-CAM's by our DFT code. DD-RSH-CAM's share of exact exchange falls from 100% at short range to 33% at long range, which is the inverse of the crystal's electronic permittivity, and is half way between at 0.3 Å.", "In our tests on nine oxides of Zn, Cd or main-group metals, DD-RSH-CAM's gap was always wider than the measured one, by 0.7 eV on average. So this gap may be too wide, and levels may lie nearer one edge or both than is given.", "The remaining notes are on the crystal's structure and ground state.", "The gap in r²SCAN is typically 20 to 30% too narrow, by our tests."], "caution": "Some of these results are doubtful; see the notes after them.", "structure": {"cell": {"a": 8.386}, "sites": [["Mg", "24d", 0, 0.25, 0.25], ["Ge", "4a", 0, 0, 0], ["O", "8c", 0.25, 0.25, 0.25], ["O", "24e", 0.2274, 0, 0]], "relaxed_in": "r²SCAN", "starting_structure": "a calculated one from the Alexandria database"}, "values": {"host_band_gap_eV": 8.28, "stable_charges": [1, 0, -1], "further_charges_may_be_stable": true, "transition_levels": [{"charges": "+1/0", "above_valence_band_eV": 1.84, "below_conduction_band_eV": 6.43}, {"charges": "0/-1", "above_valence_band_eV": 2.38, "below_conduction_band_eV": 5.89}]}, "ground_state": {"method": "r²SCAN", "program": "our DFT code", "energy_above_hull_meV_per_atom": 11, "magnetic_order": "none"}, "notes_on_the_results": {"notes": ["At a charge of +1, DD-RSH-CAM was also run on a state with two holes on separate O atoms and parallel spins, which PBEsol and r²SCAN seldom keep. For its structure, VASP relaxed the state at a charge of 0 in PBEsol with a Hubbard U of 7 eV on O's 2p shell. It then started a second hole on each of two likely O atoms nearby, in turn, and kept the lowest result. The atoms' moves as that hole settled were added to the structure that the hybrid has at 0, and the atoms were held there. No energy here includes the U. With its holes 4.4 Å apart, and 2.2 and 2.3 Å from the defect, it lies 0.78 eV below the search's own state at a charge of +1, and so is the one that counts. The search's state has no spin, and holds both holes in an O–O bond of 1.58 Å, a peroxide. The search may have missed a peroxide on another pair of O atoms that is lower than either state. That would put the second hole's level further above the valence-band top, and could leave the charge between the two levels unstable. The separate holes were calculated on no other pair of O atoms, nor with opposed spins, so a state with two holes may lie lower than any here. Nor was a third hole started on a further O, which might add a level.", "As the Fermi level rises through the gap, the defect's charge goes from +1 to 0, then −1. (+1/0) lies 1.84 eV above the valence-band top and 6.43 eV below the conduction-band bottom. (0/−1) lies 2.38 eV above the valence-band top and 5.89 eV below the conduction-band bottom.", "Counting from the valence-band top, the study from r²SCAN's energies, in HSE06's gap of 6.2 eV, has (0/−1) at 1.67 eV. That puts (0/−1) 4.51 eV below HSE06's conduction-band bottom. That study's energy at a charge of 0 isn't plain r²SCAN's, whose self-interaction tends to spread a carrier. The trapped hole's energy is taken from its orbital, as calculated in the same structure without that carrier.", "At a charge of −1, it has 6 O at 2.13 to 2.18 Å, where Mg had 6 O at 2.10 Å. At a charge of 0, with one unpaired electron and 66% of the atoms' spin on one O, it has 5 O at 1.99 to 2.18 Å, where Mg had 6 O at 2.10 Å (of which 1 O is now 2.45 Å away). At a charge of +1, with two unpaired electrons and 76% of the atoms' spin on two O, it has 6 O at 2.10 to 2.30 Å, where Mg had 6 O at 2.10 Å.", "At a charge of 0, DD-RSH-CAM leaves a force of 1.0 eV/Å, net of any in the perfect cell, on an atom, so that state might gain up to some tenths of an eV by relaxing. With self-interaction taken out, the study in r²SCAN traps a hole 1.67 eV from the valence-band top, at a charge of 0. Methods can differ by half an eV or more on such a carrier, even on one structure.", "Except in the state with two separate holes, each charge's spin was chosen in PBEsol, at a k-point that splits degenerate levels, so a higher one may be the true one. Only the nearest neighbours are listed, so longer bonds may be left out."]}, "run_times": {"this_property": ["Our DFT code, r²SCAN DFPT permittivity and Born charges with their ground state (15 atoms, 4×4×4 k-mesh, further k-points of its own for the field's response): 17 s on 4 vCPUs (Intel Xeon).", "Our DFT code, RPA@r²SCAN dielectric matrix at one q-point with its ground state (15 atoms, 4 k-points, 1,324 empty bands, 150 eV screening cutoff): 11 s on 16 vCPUs (AMD EPYC).", "Our DFT code, DD-RSH-CAM single point (15 atoms, 4×4×4 k-mesh): 14 s on 16 vCPUs (AMD EPYC).", "Our DFT code, DD-RSH-CAM's screened stand-in single point with band energies (15 atoms, 4×4×4 k-mesh, bands at 1 k-point): 19 s on 16 vCPUs (AMD EPYC).", "Our DFT code, r²SCAN single point (15 atoms, 4×4×4 k-mesh): 4 s on 4 vCPUs (AMD EPYC).", "Our DFT code, HSE06 single point with band energies (15 atoms, 4×4×4 k-mesh, bands at 1 k-point): 19 s on 16 vCPUs (AMD EPYC).", "Our DFT code, r²SCAN single point with band energies (15 atoms, 5×5×5 k-mesh, bands at 4 k-points): 4 s on 4 vCPUs (AMD EPYC).", "Our DFT code, r²SCAN DFPT Γ-point phonons, permittivity and Born charges with their ground state (15 atoms, 4×4×4 k-mesh, further k-points of its own for the field's response): 16 s on 16 vCPUs (AMD EPYC).", "pydefect, finite-size charge corrections, 16 runs: 2 to 4 s each on 4 vCPUs, summing to 45 s.", "Its runs, timed or not, include those on the perfect crystal, and the semilocal search for the defect's structures."]}}